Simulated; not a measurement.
{"formula": "NbCo2Ru", "space_group": "P4/mmm", "property": "magnetocrystalline anisotropy and orbital moments", "method": {"name": "r²SCAN with spin–orbit coupling, in the projected form, by second variation, summed by tetrahedra, without the spins' canting", "program": "dft", "known_error": "On 20 ferromagnetic metals in our tests, given their measured structures and orders, it had the measured easy direction for 16 and the anisotropy constant within a factor of two for 10, but another order can reverse its sign. r²SCAN has no unique form for spins that can tilt. On 60 random magnets with small cells, in the DFT code but with smearing, older PAW data and coarser k-meshes, the spin–orbit part in its multicollinear form, which we trust less, differed from the projected form's by a median of 21%, and had the other sign for 6."}, "notes": ["The anisotropy is for 0 K, and includes the dipolar energy. We haven't tested the orbital moments against measurements.", "The remaining notes are on the crystal's structure and ground state.", "r²SCAN puts the magnetic metals Cr, Fe and Co too low in energy beside many of their compounds, so one that has been made can seem unstable, most of all where that element is among its competing phases.", "r²SCAN can give a metal moments that are too large, or that the real one lacks, and can choose the wrong order."], "caution": "Some of these results are doubtful; see the notes after them.", "structure": {"cell": {"a": 3.776, "c": 3.686}, "sites": [["Nb", "1a", 0, 0, 0], ["Co", "2e", 0, 0.5, 0.5], ["Ru", "1c", 0.5, 0.5, 0]], "relaxed_in": "r²SCAN", "starting_structure": "a calculated one from the Alexandria database"}, "values": {"anisotropy_constant_MJ_per_m3": 0.18, "anisotropy_energy_meV_per_magnetic_atom": 0.029, "easy_axis": "c", "direction_is_clear_of_the_k_point_error": true, "orbital_moments_μB": {"spins along c": {"Co": 0.072}, "spins along a": {"Co": 0.068}}}, "ground_state": {"method": "r²SCAN", "program": "dft", "energy_above_hull_meV_per_atom": 61, "magnetic_order": "antiferromagnetic"}, "notes_on_the_results": {"notes": ["In the calculated order, spins are opposed in all of the Co–Co pairs at 2.67 Å and in all at 3.69 Å. The real crystal's pattern can be another.", "Spin–orbit coupling is added to the collinear state by second variation. In r²SCAN the spin moments within atomic spheres are Co ±1.50 μB.", "The easy axis is c. Spins at right angles to it, along a, cost 0.0288 meV per magnetic atom more, so K = 0.176 MJ/m³, to within about 0.015 from the k-points and how they are summed.", "In meV per magnetic atom, the energy along a less that along c is made of +0.0189 from spin–orbit coupling in second variation with smearing, −0.0003 from removing the smearing and +0.0102 from the dipolar fields between the atoms (without a sample's shape). Half the change in each element's spin–orbit energy is Nb +0.0025, Co +0.0959, Ru −0.0859. That splits what two elements cause together equally between them, and would add up to the first part if second order were exact.", "Orbital moments are means over a site's atoms, projected on orthogonalised (Löwdin) atomic orbitals, in second variation, and positive where parallel to the atom's spin.", "The elements' parts nearly cancel, so second variation may be far off a self-consistent result.", "The dipolar part is summed over the spin density of the run without spin–orbit coupling. It leaves out each atom's field on itself, taking an atom to be all the points that lie nearest to it. With touching spheres as the atoms, it would be +0.0095 meV per magnetic atom, in place of +0.0102.", "In its projected form, r²SCAN sees the spin density only along the direction that is being tested, so a tilt of the spins away from that direction has no exchange field. Symmetry lets the spins cant when they lie along some of these directions. The projected form leaves out the energy of that canting, which can exceed the whole anisotropy, and reverse its sign.", "The finest k-mesh has 3,456 points. The directions' energies are summed on it by tetrahedra, which have no smearing but converge more slowly with the k-mesh. The density, the spin and orbital moments and the elements' shares have a Gaussian smearing of 0.1 eV. The PAW data and the cutoff, of 561 eV, are the defaults of the DFT code."]}, "run_times": {"this_property": ["r²SCAN single point (8 atoms, 432 k-points, spin-polarised): 21 s on 4 vCPUs (Intel Xeon).", "NumPy and SciPy, dipolar sum over the spin density: 4 s on 4 vCPUs (Intel Xeon).", "r²SCAN single point with force-theorem magnetic anisotropy, continued from the converged state (8 atoms, 432 k-points, 3,456-point k-mesh for the non-self-consistent bands, spin-polarised): 3.0 min on 4 vCPUs (Intel Xeon).", "Together these used 14 vCPU-minutes."]}}